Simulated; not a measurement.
{"formula": "MnCo8", "space_group": "I4/mmm", "property": "optical response and colour of a metal", "method": {"name": "r²SCAN", "program": "dft", "known_error": "In our tests on 21 metals, its reflectance near 633 nm missed the measured one by 4 percentage points in the median, but by 19 to 28 in copper, TiN and AuAl₂, and in an earlier test by 38 in VN."}, "notes": ["The spectrum is that of independent particles, without local fields or spin–orbit coupling. The free electrons' damping isn't calculated, but taken as 0.1 eV. The transitions between bands are smeared by 0.1 eV, and their lifetimes, which would smooth peaks and dips, are left out.", "A reflectance is a flat surface's at normal incidence, and the colour is that of its mirror reflection in daylight. They and ε are means over polarisations. The film is free-standing and has that mean ε, and the sunlight is AM1.5G. The sphere is far smaller than the wavelength, and a value for a range is a mean over photon energy. The dip is the lowest clear local minimum from 390 to 750 nm, and its place is only rough.", "These are the figures of the magnetic order that is given, and can change much with that order. The plasma energy and colour can be far off if the moments are false.", "The lowest plasmon is taken as the first energy at which ε₁ rises through zero with an ε₂ under 2, or under 5 if that zero is sharp. The strongest peak of energy loss can lie far higher. Over 8 eV ε₁ often grazes zero, so the plasmon can be many eV wide, and another zero could have counted. Its energy hasn't been tested against measurement.", "The remaining notes are on the crystal's structure and ground state.", "r²SCAN puts the magnetic metals Cr, Fe and Co too low in energy beside many of their compounds, so one that has been made can seem unstable, most of all where that element is among its competing phases.", "r²SCAN can give a metal moments that are too large, or that the real one lacks, and can choose the wrong order."], "values": {"unscreened_plasma_energy_of_free_electrons_eV": 6.28, "least_unscreened_plasma_energy_over_polarisations_eV": 6.14, "polarisation_of_plasmon_and_onset": "none, as they are those of the mean ε", "lowest_plasmon_eV": 12.03, "interband_onset_eV": null, "reflectance_percent": {"450 nm": 56, "550 nm": 61, "633 nm": 64, "650 nm": 64}, "permittivity_at_633_nm": {"ε1": -8.9, "ε2": 24}, "dip_in_reflectance": {"wavelength_nm": 460, "reflectance_percent": 56}, "interband_ε2": {"0.5 eV": 67, "0.75 eV": 40, "1 eV": 33, "1.25 eV": 25, "1.5 eV": 26, "2 eV": 22, "3 eV": 17, "5 eV": 5.0}, "plasmonic_quality_−ε1/ε2_at_633_nm": 0.38, "colour_CIELAB": {"L*": 83, "a*": 1, "b*": 5, "C*": 5}, "sunlight_absorbed_by_an_opaque_piece_percent": 33, "daylight_through_a_10_nm_film_percent": 21, "width_of_hyperbolic_range_eV": 0.0, "absorption_of_a_small_sphere_in_water_um2_per_um3": {"400 to 700 nm": 14, "700 to 1350 nm": 4.4}, "mean_interband_ε2_from_800_to_2500_nm": 35}, "structure": {"cell": {"a": 7.516, "c": 3.552}, "sites": [["Mn", "2a", 0, 0, 0], ["Co", "8h", 0.3273, 0.3273, 0], ["Co", "8i", 0.34, 0, 0]], "relaxed_in": "r²SCAN", "starting_structure": "a calculated one from the Alexandria database"}, "ground_state": {"method": "r²SCAN", "program": "dft", "energy_above_hull_meV_per_atom": 44, "magnetic_order": "ferromagnetic"}, "notes_on_the_results": {"notes": ["The free electrons' plasma energy is 6.28 eV (6.1 across c and 6.6 along c). With the transitions between bands, the lowest plasmon lies at 12.03 eV, where the mean ε₁ rises through zero and ε₂, with the free electrons' part, is 1.7.", "The mean ε₂ of the transitions between bands is already over 1 at 0.3 eV, the lowest energy that is looked at, so no onset is given. A clear window, in which it stays under 1 just above the plasmon, is looked for only where the plasmon lies under 5 eV.", "The absorption of a small sphere of it in water has no strong, clear peak between 0.5 and 5 eV, but rises to 105 μm² per μm³ by 5 eV. The sphere's plasmon needs ε₁ near −3.5 and a small ε₂."]}, "run_times": {"this_property": ["r²SCAN single point with independent-particle optics (9 atoms, 1,029 k-points, 79 empty bands, spin-polarised): 36 min on 4 vCPUs (AMD EPYC)."]}}